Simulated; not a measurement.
{"formula": "ScIn2VO6", "space_group": "R3", "property": "Bader charges", "method": {"name": "r²SCAN+U (U = 1 eV on V), with Bader's analysis of the density", "program": "our DFT code", "known_error": "In our tests on over 100 crystals, our DFT code's and VASP's mean charges of an element differed by 0.01 e in the median, and by about 0.3 e at most, in perchlorates, where our DFT code's match a calculation with all the electrons."}, "notes": ["A Bader charge is not an oxidation state: in a salt it's usually smaller, and in an alloy it also counts how the atoms share the space.", "Our own script averages the atoms' charges, and gives any maximum of the density on a bond between two like atoms of a non-metal or metalloid to those atoms.", "The remaining notes are on the crystal's structure and ground state.", "In our tests on oxides, the gap in r²SCAN with a U missed measured ones by 0.5 eV on average, and was about as often too wide as too narrow.", "r²SCAN+U can choose the wrong magnetic order, or give one to a crystal that really has none."], "structure": {"cell": {"a": 5.355, "c": 14.255}, "sites": [["Sc", "3a", 0, 0, 0], ["In", "3a", 0, 0, 0.2131], ["In", "3a", 0, 0, 0.7173], ["V", "3a", 0, 0, 0.5044], ["O", "9b", 0.015, 0.3774, 0.7698], ["O", "9b", 0.0203, 0.7165, 0.6004]], "relaxed_in": "r²SCAN+U (U = 1 eV on V)", "starting_structure": "a calculated one from the Alexandria database"}, "values": {"mean_charges_e": {"Sc": 2.11, "In": 1.94, "V": 1.97, "O": -1.33}, "mean_basin_volumes_Å3": {"Sc": 8.4, "In": 12.1, "V": 8.1, "O": 12.9}}, "ground_state": {"method": "r²SCAN+U", "program": "our DFT code", "energy_above_hull_meV_per_atom": 54, "magnetic_order": "antiferromagnetic"}, "run_times": {"this_property": ["Our DFT code, r²SCAN+U single point with Bader charges (20 atoms, 200 k-points, spin-polarised): 82 s on 16 vCPUs (AMD EPYC)."]}}